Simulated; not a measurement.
{"formula": "ScTiCuGa", "space_group": "F-43m", "property": "Bader charges", "method": {"name": "r²SCAN, with Bader's analysis of the density", "program": "our DFT code", "known_error": "In our tests on over 100 crystals, our DFT code's and VASP's mean charges of an element differed by 0.01 e in the median, and by about 0.3 e at most, in perchlorates, where our DFT code's match a calculation with all the electrons."}, "notes": ["A Bader charge is not an oxidation state: in a salt it's usually smaller, and in an alloy it also counts how the atoms share the space.", "Our own script averages the atoms' charges, and gives any maximum of the density on a bond between two like atoms of a non-metal or metalloid to those atoms.", "Electrons between the atoms, as in an electride, count as an atom's unless the density has a maximum there.", "The remaining notes are on the crystal's structure and ground state.", "r²SCAN can give a metal moments that are too large, or that the real one lacks, and can choose the wrong order."], "caution": "The crystal's structure or ground state is in some doubt; see the notes after the results.", "structure": {"cell": {"a": 6.417}, "sites": [["Sc", "4a", 0, 0, 0], ["Ti", "4b", 0.5, 0.5, 0.5], ["Cu", "4c", 0.25, 0.25, 0.25], ["Ga", "4d", 0.75, 0.75, 0.75]], "relaxed_in": "r²SCAN", "starting_structure": "a calculated one from the Open Quantum Materials Database"}, "values": {"mean_charges_e": {"Sc": 1.46, "Ti": 1.07, "Cu": -1.06, "Ga": -1.47}, "mean_basin_volumes_Å3": {"Sc": 11.1, "Ti": 12.9, "Cu": 19.0, "Ga": 23.0}}, "ground_state": {"method": "r²SCAN", "program": "our DFT code", "energy_above_hull_meV_per_atom": 80, "magnetic_order": "antiferromagnetic"}, "notes_on_the_results": {"notes": ["The remaining notes are on the crystal's structure and ground state.", "In its magnetic order, a distortion strains the crystal by up to 1.4%, which is averaged out in the structure that is given."]}, "run_times": {"this_property": ["Our DFT code, r²SCAN single point with Bader charges (8 atoms, 1,728 k-points, spin-polarised): 30 s on 16 vCPUs (AMD EPYC)."]}}